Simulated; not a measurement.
{"material": "amorphous Al₀.₈Sm₀.₂O₁.₅ on GaN", "family": "amorphous insulators on GaN and silicon carbide", "design": {"channel": "GaN", "host": "Al", "guest": "Sm", "share": 0.2, "nitrogen": 0}, "what": "one cell of amorphous Al₀.₈Sm₀.₂O₁.₅", "formula": "Al37Sm9O69", "method": "Quenched from the melt with the learned potential PET-MAD, which also gave the vibrations, and relaxed with its cell in r²SCAN (our DFT code). The gap with vibrations is from one snapshot, so its difference from the gap at rest is noisy. A gap is at Γ. It passes over one filled level for every 20 anions, and up to as many empty ones that are spread over fewer than ten atoms. Our DFT code is version 0.2.0, and VASP is version 6.6.1, in our patched build r10. PET-MAD gives forces in two ways, as the gradient of its energy and by a quicker direct prediction, which needn't agree with it. This cell was quenched with the gradient, and the glasses in the method's own check against measurements with the direct forces. The optical permittivity is from r²SCAN in VASP.", "check_against_measurements": {"summary": "Barriers for holes were compared with 18 photoemission values from three groups, mostly of simple oxides on GaN. A change of insulator within one group's values was 0.63 eV off, against 1.03 eV for predicting no change, but among the metal oxides alone it was hardly better than predicting no change. Barriers for electrons failed the same check (1.6 eV off, no better than no change), and oxynitrides, the interface's own dipole and the other properties are unchecked.", "properties": {"barrier for holes": {"bar": "missed, with an error in a change of 0.63 eV, where 0.5 was allowed and predicting no change gives 1.03", "least_change_taken_as_resolved": "0.65 eV"}}, "failed": {"barrier for electrons": "an error in a change of 1.63 eV, against a bar of 0.50 and 1.60 for predicting no change"}}, "known_limit": "Against 12 measured cases on GaN and SiC, ten of this method's conduction edges were within about 0.8 eV, as often high as low. MgO's was about 3 eV too low, and that of an oxide of Al and Ti 1.5 eV too high. So a change in the barrier for electrons between insulators was no better than predicting none. Where our DFT code holds a lanthanide's 4f shell in the core, it uses pslibrary's PAW files with an added f projector. That projector was set by agreement with VASP, so a repeat in VASP isn't wholly independent.", "caveats": ["The learned potential treated Sm as Y. DFT has Sm with its 4f shell in the core, so the edges leave out any 4f levels.", "By our own rule, a cell is partly crystallised if its cations' strongest Bragg peak is over half a perfect crystal's. Glassy ones have 0.15 to 0.4 of it, and some lie between.", "The hybrid's gaps of these glasses can miss those of real films by about 2 eV either way. Silica's is 9.9 eV against a measured 8.9 (Afanas'ev and Stesmans, 2000), and MgO's barriers on GaN are 2.3 eV for holes and 0.1 for electrons, against a measured 1.2 and 2.8 (Supardan and colleagues, 2019)."], "quench_ps": 13.8, "partly_crystallised": false, "density_g_cm3": 4.053, "optical_permittivity_zz": 2.98, "gap_ev": {"r2scan": 4.326, "hse06": 5.362, "dielectric_dependent_pbe0": 6.929, "dielectric_dependent_pbe0_with_vibrations": 6.74}, "cations": {"Al": {"anions_around": 4.405, "median_bond_angstrom": 1.798}, "Sm": {"anions_around": 6.889, "median_bond_angstrom": 2.394}}, "largest_force_left_ev_angstrom": 0.055, "structure_from_learned_potential": {"lattice_angstrom": [[11.17, 0.0, 0.0], [0.0, 11.17, 0.0], [0.0, 0.0, 11.17]], "sites_fractional": [["O", 0.303, 0.818, 0.3458], ["O", 0.9468, 0.7002, 0.9385], ["O", 0.623, 0.8082, 0.073], ["O", 0.4388, 0.3328, 0.1687], ["Al", 0.9563, 0.6411, 0.798], ["Al", 0.6842, 0.6084, 0.8009], ["Al", 0.7512, 0.243, 0.9144], ["Al", 0.5431, 0.7003, 0.2793], ["O", 0.2973, 0.4544, 0.3544], ["Sm", 0.9914, 0.9576, 0.5713], ["O", 0.6806, 0.6233, 0.2855], ["Al", 0.6966, 0.4739, 0.348], ["Sm", 0.2413, 0.0019, 0.3483], ["O", 0.8554, 0.3265, 0.8239], ["Al", 0.5112, 0.3594, 0.0257], ["Al", 0.5263, 0.1049, 0.8566], ["Al", 0.2451, 0.4432, 0.6079], ["O", 0.4579, 0.6564, 0.4116], ["O", 0.0661, 0.0589, 0.9867], ["Al", 0.5996, 0.9124, 0.435], ["O", 0.8473, 0.8824, 0.703], ["Al", 0.9054, 0.0672, 0.0316], ["O", 0.1719, 0.2904, 0.1535], ["Al", 0.0173, 0.7859, 0.2933], ["O", 0.2825, 0.0829, 0.9153], ["O", 0.8221, 0.6213, 0.7167], ["Al", 0.0653, 0.2831, 0.4817], ["Sm", 0.2648, 0.7079, 0.1762], ["O", 0.2983, 0.0555, 0.5347], ["O", 0.6744, 0.3553, 0.0182], ["O", 0.9881, 0.1148, 0.1809], ["O", 0.0917, 0.141, 0.4162], ["O", 0.6325, 0.975, 0.8176], ["Al", 0.993, 0.3747, 0.9053], ["O", 0.183, 0.8997, 0.8163], ["O", 0.4559, 0.1274, 0.7145], ["O", 0.6323, 0.0659, 0.4451], ["O", 0.0553, 0.7061, 0.7004], ["O", 0.0439, 0.9296, 0.3532], ["Al", 0.1392, 0.0973, 0.8452], ["Al", 0.3228, 0.9224, 0.9052], ["Al", 0.318, 0.2059, 0.4953], ["O", 0.8578, 0.0982, 0.8724], ["Sm", 0.0732, 0.8461, 0.9798], ["O", 0.2091, 0.3013, 0.5532], ["O", 0.5525, 0.4274, 0.3786], ["O", 0.8649, 0.0732, 0.4287], ["O", 0.8682, 0.7499, 0.2721], ["Al", 0.5486, 0.8409, 0.8058], ["O", 0.2608, 0.0667, 0.1551], ["Al", 0.9459, 0.1949, 0.739], ["Al", 0.4294, 0.5007, 0.4327], ["Sm", 0.5433, 0.2256, 0.3253], ["O", 0.8198, 0.1062, 0.6545], ["O", 0.6397, 0.2098, 0.8148], ["O", 0.2328, 0.6613, 0.8401], ["O", 0.4608, 0.6552, 0.1542], ["O", 0.4842, 0.7241, 0.8873], ["Al", 0.2028, 0.774, 0.7157], ["Al", 0.0685, 0.6928, 0.538], ["O", 0.7975, 0.1812, 0.0617], ["Al", 0.7965, 0.6905, 0.3993], ["O", 0.6197, 0.4856, 0.7283], ["Al", 0.3688, 0.7713, 0.4862], ["O", 0.7008, 0.7969, 0.4834], ["O", 0.1507, 0.8358, 0.5618], ["O", 0.0872, 0.7846, 0.1576], ["O", 0.8832, 0.9145, 0.0446], ["Al", 0.1368, 0.5172, 0.3673], ["O", 0.0647, 0.2445, 0.8493], ["O", 0.0467, 0.3887, 0.3686], ["O", 0.4015, 0.4706, 0.5844], ["Al", 0.7553, 0.1415, 0.5153], ["Al", 0.3005, 0.3311, 0.2453], ["O", 0.2761, 0.8326, 0.0276], ["O", 0.692, 0.6194, 0.9566], ["Al", 0.7789, 0.7634, 0.6272], ["O", 0.1275, 0.4461, 0.9778], ["O", 0.324, 0.2033, 0.3372], ["O", 0.4659, 0.2436, 0.5041], ["O", 0.4701, 0.8939, 0.5272], ["Al", 0.4082, 0.0017, 0.6338], ["Al", 0.1672, 0.521, 0.8502], ["Sm", 0.8253, 0.4279, 0.6266], ["Al", 0.7793, 0.0069, 0.7708], ["Al", 0.7927, 0.3272, 0.1232], ["Al", 0.3897, 0.1048, 0.0606], ["O", 0.6408, 0.7439, 0.7196], ["O", 0.1456, 0.5427, 0.5373], ["O", 0.9095, 0.7399, 0.5185], ["Sm", 0.5465, 0.3064, 0.6624], ["Al", 0.084, 0.4217, 0.1249], ["O", 0.0144, 0.4953, 0.7974], ["O", 0.964, 0.2915, 0.6031], ["Al", 0.5385, 0.6447, 0.0122], ["O", 0.4725, 0.4993, 0.9605], ["O", 0.4681, 0.2138, 0.9694], ["O", 0.468, 0.9798, 0.9838], ["O", 0.055, 0.0752, 0.7103], ["O", 0.7406, 0.3474, 0.2663], ["Al", 0.5464, 0.93, 0.1331], ["Sm", 0.4119, 0.5814, 0.7672], ["O", 0.5042, 0.0749, 0.1835], ["O", 0.7914, 0.5363, 0.4598], ["O", 0.4081, 0.9054, 0.7627], ["Al", 0.1302, 0.14, 0.1128], ["O", 0.266, 0.4415, 0.7618], ["O", 0.3304, 0.7122, 0.6291], ["Al", 0.9791, 0.0732, 0.3291], ["Sm", 0.8056, 0.7426, 0.0784], ["O", 0.7079, 0.2903, 0.5457], ["O", 0.0871, 0.6731, 0.3779], ["O", 0.559, 0.8606, 0.2886], ["O", 0.1504, 0.5361, 0.2038], ["O", 0.9349, 0.3842, 0.0695]]}, "structure_after_r2scan": {"lattice_angstrom": [[11.658, 0.166, 0.18], [0.166, 11.13, -0.017], [0.18, -0.017, 10.918]], "sites_fractional": [["O", 0.3097, 0.8137, 0.3429], ["O", 0.9329, 0.6886, 0.9385], ["O", 0.6341, 0.8451, 0.0273], ["O", 0.4293, 0.2929, 0.1677], ["Al", 0.945, 0.6401, 0.791], ["Al", 0.6732, 0.6171, 0.806], ["Al", 0.7544, 0.24, 0.9182], ["Al", 0.5486, 0.6925, 0.2828], ["O", 0.3015, 0.4531, 0.3454], ["Sm", 0.9739, 0.9603, 0.5594], ["O", 0.6869, 0.6272, 0.2813], ["Al", 0.6985, 0.4799, 0.3482], ["Sm", 0.2269, 0.9995, 0.3569], ["O", 0.8548, 0.3316, 0.8331], ["Al", 0.5139, 0.3373, 0.0287], ["Al", 0.5426, 0.1197, 0.8381], ["Al", 0.2448, 0.4432, 0.6051], ["O", 0.462, 0.6536, 0.4141], ["O", 0.064, 0.0413, 0.9716], ["Al", 0.6036, 0.9087, 0.4362], ["O", 0.8441, 0.8824, 0.7124], ["Al", 0.9197, 0.0672, 0.0346], ["O", 0.1805, 0.286, 0.1371], ["Al", 0.0125, 0.7821, 0.2837], ["O", 0.2604, 0.0985, 0.9276], ["O", 0.8121, 0.6212, 0.7206], ["Al", 0.072, 0.2759, 0.4923], ["Sm", 0.2675, 0.7022, 0.1689], ["O", 0.3071, 0.0514, 0.5508], ["O", 0.6696, 0.3396, 0.0352], ["O", 0.0151, 0.1199, 0.1679], ["O", 0.0732, 0.1283, 0.4331], ["O", 0.6378, 0.9929, 0.8346], ["Al", 0.9904, 0.3775, 0.903], ["O", 0.1982, 0.9196, 0.8015], ["O", 0.4711, 0.132, 0.7003], ["O", 0.6364, 0.0597, 0.4526], ["O", 0.0456, 0.7192, 0.7051], ["O", 0.0324, 0.9285, 0.3402], ["Al", 0.1364, 0.0847, 0.8309], ["Al", 0.3204, 0.9392, 0.9181], ["Al", 0.3209, 0.2008, 0.5032], ["O", 0.8564, 0.1036, 0.8694], ["Sm", 0.0713, 0.8308, 0.9629], ["O", 0.2092, 0.2966, 0.5657], ["O", 0.5564, 0.4376, 0.3668], ["O", 0.8544, 0.0891, 0.3993], ["O", 0.8691, 0.7486, 0.2743], ["Al", 0.5617, 0.8516, 0.87], ["O", 0.2746, 0.0663, 0.1602], ["Al", 0.9453, 0.1929, 0.7452], ["Al", 0.4266, 0.4971, 0.4214], ["Sm", 0.5741, 0.2276, 0.324], ["O", 0.816, 0.1039, 0.6477], ["O", 0.6461, 0.2307, 0.81], ["O", 0.2123, 0.6726, 0.836], ["O", 0.4758, 0.6544, 0.1539], ["O", 0.4884, 0.7097, 0.8997], ["Al", 0.1916, 0.789, 0.7042], ["Al", 0.0618, 0.6955, 0.5365], ["O", 0.8129, 0.1825, 0.0675], ["Al", 0.8003, 0.6915, 0.4046], ["O", 0.6078, 0.5051, 0.7216], ["Al", 0.3772, 0.7759, 0.4808], ["O", 0.7022, 0.7963, 0.4917], ["O", 0.1365, 0.8385, 0.5522], ["O", 0.0869, 0.768, 0.1485], ["O", 0.8887, 0.9161, 0.0518], ["Al", 0.1386, 0.5159, 0.366], ["O", 0.0576, 0.2401, 0.8506], ["O", 0.0613, 0.3839, 0.3788], ["O", 0.3942, 0.4743, 0.5772], ["Al", 0.7546, 0.1396, 0.5084], ["Al", 0.2907, 0.3164, 0.2465], ["O", 0.2636, 0.8308, 0.0185], ["O", 0.683, 0.6034, 0.9659], ["Al", 0.7728, 0.7681, 0.6399], ["O", 0.1153, 0.4519, 0.9691], ["O", 0.2878, 0.198, 0.3503], ["O", 0.4574, 0.2546, 0.4856], ["O", 0.4755, 0.891, 0.5258], ["Al", 0.4175, 0.9944, 0.6453], ["Al", 0.1541, 0.5291, 0.8404], ["Sm", 0.8205, 0.4242, 0.6283], ["Al", 0.7781, 0.0108, 0.7746], ["Al", 0.8016, 0.3284, 0.1265], ["Al", 0.4112, 0.1122, 0.0934], ["O", 0.6475, 0.7655, 0.749], ["O", 0.1511, 0.5492, 0.5381], ["O", 0.9046, 0.7356, 0.5238], ["Sm", 0.5416, 0.3228, 0.6503], ["Al", 0.0866, 0.4146, 0.1206], ["O", 0.0108, 0.4958, 0.7839], ["O", 0.9625, 0.2881, 0.6081], ["Al", 0.5342, 0.6071, 0.0112], ["O", 0.4675, 0.4741, 0.9681], ["O", 0.4783, 0.1942, 0.967], ["O", 0.4455, 0.965, 0.0193], ["O", 0.0448, 0.0709, 0.7048], ["O", 0.7501, 0.3508, 0.2731], ["Al", 0.5498, 0.9274, 0.1341], ["Sm", 0.4006, 0.5999, 0.7607], ["O", 0.5285, 0.0738, 0.1948], ["O", 0.7875, 0.5384, 0.46], ["O", 0.4293, 0.9197, 0.7914], ["Al", 0.1585, 0.1297, 0.0776], ["O", 0.2631, 0.4521, 0.7613], ["O", 0.3245, 0.7362, 0.6271], ["Al", 0.9803, 0.08, 0.3162], ["Sm", 0.7981, 0.7451, 0.0789], ["O", 0.7015, 0.29, 0.5293], ["O", 0.0797, 0.6707, 0.3744], ["O", 0.5723, 0.8514, 0.2834], ["O", 0.1513, 0.5265, 0.2008], ["O", 0.937, 0.3875, 0.0738]]}, "run_times": ["r²SCAN and HSE06 on the channel's crystal in our DFT code (4 atoms): 11 s on 16 vCPUs (Intel Xeon).", "melt and quench of the insulator on the channel with PET-MAD, 10 runs (302 atoms): 1,147 to 1,619 s each on 16 vCPUs (AMD EPYC, Intel Xeon).", "r²SCAN relaxation of the stack in our DFT code, 10 runs (392 atoms): 365 to 788 s each on 16 vCPUs (AMD EPYC, Intel Xeon).", "melt, quench and vibrations of the glass with PET-MAD, on its energy's gradient, 6 runs (115 atoms): 4,555 to 4,854 s each on 4 vCPUs (AMD EPYC).", "r²SCAN relaxation of the glass in our DFT code, 6 runs (115 atoms): 81 to 290 s each on 16 vCPUs (AMD EPYC, Intel Xeon).", "levels of the glass in our DFT code, once with HSE06 and twice with dielectric-dependent PBE0, 6 runs (115 atoms): 168 to 233 s each on 16 vCPUs (AMD EPYC)."]}